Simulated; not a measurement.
{"formula": "Ti2Rh5Ge", "space_group": "Pbam", "property": "orbital make-up of the electronic states", "method": {"name": "r²SCAN, with Löwdin's projections of the states", "program": "our DFT code", "known_error": "In our tests on 61 crystals, our DFT code and VASP agreed within 0.05 eV on a centre and 1 point on a share nine times in ten, but another choice of orbitals often changes a share by 10 to 60% of itself, and typically moves a centre by 0.1 eV, or by 0.3 for an early metal's d and 0.7 for a metal's p."}, "notes": ["Our DFT code projects the states on free atoms' orbitals, made orthogonal by Löwdin's method, and our own script averages over energy, so counts and shares are approximate.", "A shell's centre is the mean energy of the middle 80% of its filled states, over all its element's atoms, and its marks are the means around their 10% and 90% points. Its count includes its share of the bonds, so a formally empty shell has one too.", "Energies are from the Fermi level, and states are counted down to −12 eV, or −17 for Ti 3d, Ge 4s and Ge 4p. A shell may have gaps between its marks, so its centre is a mean and needn't be a level. Weight in a distant band can pull a mark far out, and the centre too.", "Densities of states are of both spins, and are converged to about 5%, except beside narrow peaks and in dips. Those at the Fermi level are averaged over about 0.1 eV, so beside a steep edge they take in its tail.", "The rest of the states lies in shells that aren't named, such as most elements' outer s, or in no orbital, as between the atoms. Most metals' empty p shells aren't projected on, so their neighbours' counts and shares take in part of that weight."], "structure": {"cell": {"a": 5.376, "b": 10.552, "c": 3.938}, "sites": [["Ti", "4g", 0.1787, 0.1408, 0], ["Rh", "2b", 0, 0, 0.5], ["Rh", "4g", 0.193, 0.3906, 0], ["Rh", "4h", 0.0685, 0.7439, 0.5], ["Ge", "2d", 0, 0.5, 0.5]], "relaxed_in": "r²SCAN", "starting_structure": "a calculated one from the Alexandria database"}, "values": {"filled_shells": {"Ti 3d": {"electrons_per_atom": 2.7, "centre_eV": -2.85, "lower_mark_eV": -5.1, "upper_mark_eV": -0.9}, "Rh 4d": {"electrons_per_atom": 8.3, "centre_eV": -3.0, "lower_mark_eV": -5.1, "upper_mark_eV": -1.0}, "Ge 4s": {"electrons_per_atom": 1.3, "centre_eV": -10.0, "lower_mark_eV": -10.7, "upper_mark_eV": -5.0}, "Ge 4p": {"electrons_per_atom": 2.9, "centre_eV": -4.44, "lower_mark_eV": -6.2, "upper_mark_eV": -1.3}}, "states_at_the_fermi_level_per_eV_per_atom": 0.42, "mean_states_per_eV_per_atom_in_ranges_from_the_fermi_level": {"−1.5 to 0 eV": 0.83, "−0.3 to 0 eV": 0.45, "0 to 0.3 eV": 0.37, "0 to 1.5 eV": 0.83}, "shares_at_the_fermi_level_percent": {"Rh 4d": 79, "Ti 3d": 12, "Ge 4p": 3, "the rest": 6}, "states_at_the_fermi_level_per_eV_per_atom_of_its_element": {"Ti 3d": 0.2, "Rh 4d": 0.53, "Ge 4s": 0.017, "Ge 4p": 0.099}}, "ground_state": {"method": "r²SCAN", "program": "our DFT code", "energy_above_hull_meV_per_atom": 0, "magnetic_order": "none"}, "notes_on_the_results": {"notes": ["Within 1.5 eV of the Fermi level the density of states, per eV and atom and averaged over about 0.1 eV, is highest (1.90) at +1.25 eV. Within 1.5 eV of the Fermi level it is lowest (0.086) at +0.45 eV."]}, "run_times": {"this_property": ["Our DFT code, r²SCAN single point with density of states (16 atoms, 252 k-points, 1,428-point k-mesh for the density of states): 63 s on 16 vCPUs (AMD EPYC)."]}}